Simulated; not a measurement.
{"formula": "NaBa3Ir2O9", "space_group": "P6_3/mmc", "property": "magnetic ordering temperature, exchange couplings and magnons", "method": {"name": "r²SCAN linear response, with a classical Monte Carlo", "program": "The DFT code and UppASD 6.0.2"}, "notes": ["These values belong to the calculated collinear order, which may well not be the real one, and another order would have others.", "The spins are turned slightly, with all the electrons free to relax, and the energy is mapped on E = −Σ J e·e over pairs of unit vectors, so a positive J favours parallel spins.", "The model leaves out anisotropy, which can hold a collinear order against a small gain.", "The Curie–Weiss temperature is much rougher than an ordering temperature, and can have the wrong sign where couplings compete.", "A coupling's neighbours are the number of such pairs that an atom of its first site has, on average.", "With the same couplings, quantum spins S would have mean-field and Curie–Weiss temperatures (S + 1)/S times as large as these classical ones.", "An element's sites are numbered as they come in the structure.", "The values leave out spin–orbit coupling.", "The remaining notes are on the crystal's structure and ground state.", "The ground state's two gaps alone don't show whether spin–orbit coupling has inverted the bands.", "With spin–orbit coupling a gap in r²SCAN is usually too narrow, unless the bands are inverted, so it needn't be nearer the real one than the gap without.", "The magnetic orders were compared without spin–orbit coupling, which is strong on Ir, and can change which is lowest.", "r²SCAN can choose the wrong magnetic order, or give one to a crystal that really has none."], "caution": "Some of these results are doubtful; see the notes after them.", "structure": {"cell": {"a": 5.9, "c": 14.39}, "sites": [["Na", "2a", 0, 0, 0], ["Ba", "2b", 0, 0, 0.25], ["Ba", "4f", "1/3", "2/3", 0.0888], ["Ir", "4f", "1/3", "2/3", 0.6594], ["O", "6h", 0.5111, 0.0222, 0.25], ["O", "12k", 0.1784, 0.3568, 0.5894]], "relaxed_in": "r²SCAN", "starting_structure": "a calculated one from the Materials Project"}, "values": {"neel_temperature_K": null, "mean_field_temperature_K": 166, "curie_weiss_temperature_K": 43, "model_keeps_the_order": false, "magnon_bandwidth_meV": null, "mean_spins_with_what_they_induce_μB": {"Ir": 2.42}, "chief_couplings": [{"pair": "Ir–Ir", "distance_Å": 2.61, "neighbours": 1, "spins": "parallel", "J_meV": 32.5}, {"pair": "Ir–Ir", "distance_Å": 5.71, "neighbours": 3, "spins": "opposed", "J_meV": -3.1}, {"pair": "Ir–Ir", "distance_Å": 5.9, "neighbours": 6, "spins": "parallel", "J_meV": -1.2}, {"pair": "Ir–Ir", "distance_Å": 6.45, "neighbours": 6, "spins": "parallel", "J_meV": 0.3}, {"pair": "Ir–Ir", "distance_Å": 7.96, "neighbours": 6, "spins": "opposed", "J_meV": -1.2}]}, "ground_state": {"method": "r²SCAN", "program": "dft", "energy_above_hull_meV_per_atom": 0, "magnetic_order": "antiferromagnetic"}, "notes_on_the_results": {"notes": ["In this calculation it is an insulator, with a gap of 0.37 eV. That is judged on a k-mesh, between whose points so narrow a gap may close. The moments on O1 (0.10 μB) and O2 (0.28 μB) count as induced, and not as spins. Induced moments are by Hirshfeld's partitioning.", "All of one atom's couplings add up to: Ir +42.8 meV. In such a sum each counts as positive where it favours this order. The model fades them out between 7 and 14 Å, and each sum is of the faded ones, though the chief couplings are given whole. In the model, parallel spins lie 16 meV per spin above this order, with the structure held.", "Cooled in UppASD, the model ends in a spiral or canted state, 0.03 meV per spin below this order. That gain is 0.1% of the cooled state's energy. In that state the Ir–Ir pairs at 5.71 Å that are opposed in this order have a mean cosine of −0.94, and the Ir–Ir pairs at 5.90 Å that are parallel in this order have a mean cosine of +0.80.", "In a classical Monte Carlo (UppASD) the cooled state orders at 31 K, against 166 K in mean field. Since that state isn't the collinear order that was calculated, only the mean-field figure, which is nearly the same for both, is given as a value. In two directions or three the order has next to no stiffness against a slow twist, since its couplings are weak there, or cancel. The Monte Carlo's figure then rests on what little holds the order together, and on the shape of the sample that was simulated, so it isn't given as a value. Whether and where the real crystal orders would also depend on quantum fluctuations and on the anisotropy, which is left out.", "The response is on a k-mesh of 75 points, with a smearing of 0.05 eV.", "The model couldn't be checked against the crystal's own energy with parallel spins.", "The remaining notes are on the crystal's structure and ground state.", "The crystal's relaxation began in space group C2/c with 30 atoms in the primitive cell, and ended within 0.03 Å of the higher symmetry of space group P6_3/mmc.", "Against the structure on which the magnetic orders were first compared, the lowest one's relaxation shifts atoms by up to 0.06 Å.", "Without a U, the gap in r²SCAN of a compound with moments on an open d shell can be several times too narrow."]}, "run_times": {"this_property": ["r²SCAN single point (30 atoms, 42 k-points, spin-polarised, light settings): 16 s on 16 vCPUs (AMD EPYC).", "r²SCAN single point with exchange couplings (30 atoms, 75 k-points, spin-polarised): 35 min on 16 vCPUs (Intel Xeon).", "UppASD, classical Heisenberg Monte Carlo temperature scan with the model's ground state and spin waves (4 spins and 196 couplings per cell, supercells of some thousands of spins): 5.3 min on 2 vCPUs (AMD EPYC).", "Together these used 9.7 vCPU-hours."]}}